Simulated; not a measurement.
{"material": "CoAl(110) on TiSi₂(111) (C49 structure)", "family": "metal films on silicides and a germanide", "design": {"metal": "CoAl(110)", "substrate": "C49-TiSi2(111)"}, "interface": "CoAl(110) on TiSi₂(111) (C49 structure)", "metal_structure": "caesium chloride", "model": "A clean film on a clean face, at 0 K. It is strained to a common cell with at least six of its atoms to a layer, and never to a smaller one or a multiple of that, even where the two lattices match, so it usually meets the face at many different sites. The work of adhesion is the work to part them, or twice the metal's surface energy if that is less. The contact angle follows from it by the Young–Dupré equation.", "method": "r²SCAN+rVV10 with PAW at 450 eV, in the DFT code. The learned potential PET-MAD searched for the face's reconstruction and the film's placing, and DFT relaxed the lowest that it found, with the ceramic's lower half held and the film's outer layers rigid. There is no dipole correction. Each material's crystal and surface energy, and an insulator's band edges, were calculated once beforehand, and aren't among this design's timed runs.", "check_against_measurements": {"summary": "No measurement of wetting was found for these crystals, so the values are unchecked. On insulating oxides and halides, the same method's changes were 0.73 J/m² off, against 0.84 for predicting none.", "properties": {}}, "warnings": ["The film is perfectly ordered, and none of its elements is let gather at a face. Its contact angle is only formal."], "work_of_adhesion_J_per_m2": 3.14, "work_to_part_J_per_m2": 3.14, "work_to_part_before_sides_relax_J_per_m2": 3.6, "work_to_part_by_PET_MAD_J_per_m2": 2.76, "given_back_as_sides_relax_J_per_m2": {"film": 0.3, "ceramic": 0.15}, "contact_angle_degrees": 80, "metal_surface_energy_J_per_m2": 2.67, "ceramic_surface_energy_mean_of_both_faces_J_per_m2": 1.95, "first_layer_above_highest_ceramic_atom_angstrom": 1.75, "first_layer_to_nearest_ceramic_atom": {"Al–Si": {"least_angstrom": 2.44, "mean_angstrom": 2.57, "film_atoms": 9, "film_atoms_near_the_least": 9, "near_means_within_angstrom": 0.35}, "Al–Ti": {"least_angstrom": 2.81, "mean_angstrom": 3.36, "film_atoms": 9, "film_atoms_near_the_least": 4, "near_means_within_angstrom": 0.35}, "Co–Si": {"least_angstrom": 2.19, "mean_angstrom": 2.39, "film_atoms": 9, "film_atoms_near_the_least": 8, "near_means_within_angstrom": 0.35}, "Co–Ti": {"least_angstrom": 2.81, "mean_angstrom": 3.25, "film_atoms": 9, "film_atoms_near_the_least": 4, "near_means_within_angstrom": 0.35}}, "in_the_top_angstrom_of_a_cell_of_the_bare_face": "3 Si and 1 Ti", "area_angstrom2": 102.9, "film_principal_strains": [0.0455, -0.0257], "angle_as_laid_between_film_shortest_in_plane_bond_and_face_shortest_repeat_degrees": 0.0, "k_mesh": [5, 2, 1], "crystals": ["TiSi₂ is indexed in Cmcm, with a = 3.521 Å, b = 13.469 Å, c = 3.562 Å, as DFT relaxed it. It started from the Materials Project's entry mp-1077503, which PET-MAD relaxed first.", "CoAl is indexed in Pm-3m, with a = 2.818 Å, as DFT relaxed it. It started from the Materials Project's entry mp-284, which PET-MAD relaxed first."], "structure_relaxed_by_PET_MAD": {"cell_angstrom": [[0.891, 4.929, 0.0], [-19.992, 4.929, 0.0], [0.0, 0.0, 27.879]], "elements": ["Si", "Si", "Si", "Ti", "Ti", "Ti", "Ti", "Ti", "Ti", "Si", "Si", "Si", "Si", "Si", "Si", "Si", "Si", "Si", "Si", "Si", "Si", "Ti", "Ti", "Ti", "Ti", "Ti", "Ti", "Si", "Si", "Si", "Si", "Si", "Si", "Si", "Si", "Si", "Si", "Si", "Si", "Ti", "Ti", "Ti", "Ti", "Ti", "Ti", "Si", "Si", "Si", "Si", "Si", "Si", "Si", "Si", "Si", "Si", "Si", "Si", "Ti", "Ti", "Ti", "Ti", "Ti", "Ti", "Si", "Si", "Si", "Si", "Si", "Si", "Si", "Si", "Si", "Al", "Al", "Al", "Al", "Al", "Al", "Al", "Al", "Al", "Co", "Co", "Co", "Co", "Co", "Co", "Co", "Co", "Co", "Al", "Al", "Al", "Al", "Al", "Al", "Al", "Al", "Al", "Co", "Co", "Co", "Co", "Co", "Co", "Co", "Co", "Co", "Al", "Al", "Al", "Al", "Al", "Al", "Al", "Al", "Al", "Co", "Co", "Co", "Co", "Co", "Co", "Co", "Co", "Co", "Al", "Al", "Al", "Al", "Al", "Al", "Al", "Al", "Al", "Co", "Co", "Co", "Co", "Co", "Co", "Co", "Co", "Co"], "positions_angstrom": [[-6.299, 2.991, 5.5], [-12.369, 7.92, 5.5], [-19.33, 7.92, 5.5], [-0.333, 0.614, 5.846], [-6.404, 5.543, 5.846], [-13.364, 5.543, 5.846], [-3.916, 3.774, 6.572], [-10.877, 3.774, 6.572], [-16.947, 8.703, 6.572], [-4.792, 1.391, 6.356], [-10.863, 6.321, 6.356], [-17.823, 6.321, 6.356], [-1.493, 4.621, 7.154], [-8.454, 4.621, 7.154], [-15.415, 4.621, 7.154], [-1.939, 2.167, 7.19], [-8.01, 7.096, 7.19], [-14.97, 7.096, 7.19], [-5.417, 5.363, 8.098], [-12.378, 5.363, 8.098], [-19.339, 5.363, 8.098], [0.478, 2.98, 8.179], [-6.482, 2.98, 8.179], [-12.553, 7.91, 8.179], [-3.852, 1.244, 8.912], [-9.922, 6.174, 8.912], [-16.883, 6.174, 8.912], [-3.904, 3.794, 9.05], [-10.864, 3.794, 9.05], [-16.935, 8.723, 9.05], [-1.472, 2.079, 9.744], [-8.432, 2.079, 9.744], [-14.502, 7.008, 9.744], [-1.036, 4.545, 9.746], [-7.997, 4.545, 9.746], [-14.958, 4.545, 9.746], [-5.495, 2.804, 10.53], [-11.568, 7.769, 10.61], [-18.556, 7.76, 10.489], [-5.6, 5.368, 10.664], [-12.583, 5.399, 10.703], [-19.541, 5.395, 10.627], [-2.924, 3.599, 11.402], [-9.896, 3.611, 11.48], [-16.003, 8.555, 11.382], [-4.01, 1.22, 11.5], [-10.096, 6.179, 11.578], [-17.06, 6.18, 11.434], [-0.578, 4.467, 12.144], [-7.498, 4.426, 12.204], [-14.538, 4.492, 12.148], [-1.003, 2.015, 12.166], [-7.985, 1.981, 12.191], [-14.114, 6.94, 12.226], [-4.468, 5.156, 13.291], [-11.486, 5.198, 13.316], [-18.563, 5.256, 13.15], [-5.501, 2.788, 13.064], [-11.759, 7.794, 13.298], [-18.607, 7.819, 12.989], [-2.861, 1.084, 13.755], [-8.948, 5.974, 13.814], [-16.156, 6.038, 13.73], [-2.809, 3.578, 14.214], [-9.966, 3.595, 14.419], [-16.276, 8.586, 14.313], [-0.534, 2.169, 14.55], [-6.325, 6.517, 14.476], [-13.761, 6.648, 14.622], [0.201, 4.663, 14.426], [-7.073, 4.236, 14.598], [-14.61, 4.22, 14.475], [-18.809, 10.779, 16.503], [-36.326, 16.905, 16.301], [-21.491, 9.88, 16.366], [-25.542, 12.64, 16.541], [-23.152, 13.798, 16.415], [-28.094, 11.565, 16.425], [-32.082, 14.154, 16.396], [-29.703, 15.355, 16.292], [-34.723, 13.038, 16.54], [-21.112, 12.381, 16.235], [-18.503, 13.277, 16.245], [-23.525, 11.296, 16.358], [-27.666, 14.06, 16.307], [-25.195, 15.15, 16.424], [-30.106, 12.813, 16.328], [-34.141, 15.464, 16.302], [-31.709, 16.642, 16.485], [-36.698, 14.448, 16.374], [-19.723, 12.823, 18.338], [-18.068, 8.962, 18.36], [-22.237, 11.764, 18.358], [-26.396, 14.527, 18.412], [-24.735, 10.693, 18.395], [-28.887, 13.414, 18.374], [-33.01, 16.108, 18.413], [-31.369, 12.307, 18.419], [-35.519, 15.019, 18.382], [-20.164, 10.354, 18.392], [-17.607, 11.453, 18.38], [-21.781, 14.218, 18.387], [-26.834, 12.061, 18.422], [-24.303, 13.171, 18.436], [-28.447, 15.87, 18.395], [-33.439, 13.66, 18.418], [-30.92, 14.765, 18.392], [-35.106, 17.469, 18.408], [-18.884, 10.929, 20.387], [-36.358, 16.953, 20.387], [-21.402, 9.833, 20.387], [-25.548, 12.572, 20.387], [-23.03, 13.667, 20.387], [-28.066, 11.476, 20.387], [-32.212, 14.215, 20.387], [-29.694, 15.31, 20.387], [-34.73, 13.119, 20.387], [-20.957, 12.298, 20.387], [-18.439, 13.393, 20.387], [-23.475, 11.202, 20.387], [-27.621, 13.941, 20.387], [-25.103, 15.036, 20.387], [-30.139, 12.846, 20.387], [-34.285, 15.584, 20.387], [-31.767, 16.68, 20.387], [-36.803, 14.489, 20.387], [-19.698, 12.846, 22.379], [-18.07, 9.012, 22.379], [-22.216, 11.75, 22.379], [-26.362, 14.489, 22.379], [-24.734, 10.655, 22.379], [-28.88, 13.393, 22.379], [-33.026, 16.132, 22.379], [-31.398, 12.298, 22.379], [-35.544, 15.036, 22.379], [-20.143, 10.381, 22.379], [-17.625, 11.476, 22.379], [-21.771, 14.215, 22.379], [-26.807, 12.024, 22.379], [-24.289, 13.119, 22.379], [-28.435, 15.858, 22.379], [-33.471, 13.667, 22.379], [-30.953, 14.762, 22.379], [-35.099, 17.501, 22.379]]}, "structure_relaxed_by_DFT": {"cell_angstrom": [[0.891, 4.929, 0.0], [-19.992, 4.929, 0.0], [0.0, 0.0, 27.879]], "elements": ["Si", "Si", "Si", "Ti", "Ti", "Ti", "Ti", "Ti", "Ti", "Si", "Si", "Si", "Si", "Si", "Si", "Si", "Si", "Si", "Si", "Si", "Si", "Ti", "Ti", "Ti", "Ti", "Ti", "Ti", "Si", "Si", "Si", "Si", "Si", "Si", "Si", "Si", "Si", "Si", "Si", "Si", "Ti", "Ti", "Ti", "Ti", "Ti", "Ti", "Si", "Si", "Si", "Si", "Si", "Si", "Si", "Si", "Si", "Si", "Si", "Si", "Ti", "Ti", "Ti", "Ti", "Ti", "Ti", "Si", "Si", "Si", "Si", "Si", "Si", "Si", "Si", "Si", "Al", "Al", "Al", "Al", "Al", "Al", "Al", "Al", "Al", "Co", "Co", "Co", "Co", "Co", "Co", "Co", "Co", "Co", "Al", "Al", "Al", "Al", "Al", "Al", "Al", "Al", "Al", "Co", "Co", "Co", "Co", "Co", "Co", "Co", "Co", "Co", "Al", "Al", "Al", "Al", "Al", "Al", "Al", "Al", "Al", "Co", "Co", "Co", "Co", "Co", "Co", "Co", "Co", "Co", "Al", "Al", "Al", "Al", "Al", "Al", "Al", "Al", "Al", "Co", "Co", "Co", "Co", "Co", "Co", "Co", "Co", "Co"], "positions_angstrom": [[-6.299, 2.991, 5.5], [-12.369, 7.92, 5.5], [-19.33, 7.92, 5.5], [-0.333, 0.614, 5.846], [-6.404, 5.543, 5.846], [-13.364, 5.543, 5.846], [-3.916, 3.774, 6.572], [-10.877, 3.774, 6.572], [-16.947, 8.703, 6.572], [-4.792, 1.391, 6.356], [-10.863, 6.321, 6.356], [-17.823, 6.321, 6.356], [-1.493, 4.621, 7.154], [-8.454, 4.621, 7.154], [-15.415, 4.621, 7.154], [-1.939, 2.167, 7.19], [-8.01, 7.096, 7.19], [-14.97, 7.096, 7.19], [-5.417, 5.363, 8.098], [-12.378, 5.363, 8.098], [-19.339, 5.363, 8.098], [0.478, 2.98, 8.179], [-6.482, 2.98, 8.179], [-12.553, 7.91, 8.179], [-3.852, 1.244, 8.912], [-9.922, 6.174, 8.912], [-16.883, 6.174, 8.912], [-3.904, 3.794, 9.05], [-10.864, 3.794, 9.05], [-16.935, 8.723, 9.05], [-1.472, 2.079, 9.744], [-8.432, 2.079, 9.744], [-14.502, 7.008, 9.744], [-1.036, 4.545, 9.746], [-7.997, 4.545, 9.746], [-14.958, 4.545, 9.746], [-5.471, 2.797, 10.54], [-11.558, 7.763, 10.616], [-18.535, 7.755, 10.509], [-5.586, 5.351, 10.661], [-12.572, 5.384, 10.7], [-19.524, 5.383, 10.629], [-2.916, 3.591, 11.428], [-9.898, 3.606, 11.502], [-16.01, 8.54, 11.393], [-3.994, 1.221, 11.513], [-10.105, 6.179, 11.592], [-17.052, 6.172, 11.459], [-0.556, 4.459, 12.155], [-7.483, 4.419, 12.21], [-14.532, 4.469, 12.137], [-0.975, 2.002, 12.181], [-7.975, 1.969, 12.194], [-14.108, 6.928, 12.238], [-4.46, 5.155, 13.281], [-11.517, 5.186, 13.305], [-18.53, 5.243, 13.156], [-5.505, 2.792, 13.089], [-11.742, 7.772, 13.299], [-18.587, 7.805, 13.041], [-2.859, 1.075, 13.766], [-8.937, 5.962, 13.83], [-16.118, 6.007, 13.752], [-2.848, 3.571, 14.187], [-9.988, 3.597, 14.391], [-16.223, 8.571, 14.288], [-0.525, 2.133, 14.577], [-6.307, 6.512, 14.489], [-13.726, 6.605, 14.628], [0.209, 4.648, 14.459], [-7.073, 4.226, 14.608], [-14.55, 4.185, 14.469], [-18.801, 10.754, 16.508], [-36.33, 16.894, 16.27], [-21.496, 9.873, 16.349], [-25.545, 12.627, 16.546], [-23.156, 13.795, 16.404], [-28.095, 11.556, 16.427], [-32.078, 14.164, 16.405], [-29.699, 15.35, 16.27], [-34.719, 13.022, 16.521], [-21.144, 12.376, 16.236], [-18.502, 13.256, 16.272], [-23.541, 11.299, 16.351], [-27.662, 14.038, 16.298], [-25.199, 15.134, 16.423], [-30.108, 12.809, 16.315], [-34.143, 15.438, 16.308], [-31.699, 16.661, 16.49], [-36.685, 14.427, 16.362], [-19.729, 12.804, 18.326], [-18.064, 8.949, 18.349], [-22.236, 11.752, 18.347], [-26.397, 14.521, 18.405], [-24.732, 10.689, 18.389], [-28.89, 13.414, 18.362], [-33.008, 16.104, 18.402], [-31.366, 12.31, 18.415], [-35.52, 15.009, 18.37], [-20.166, 10.331, 18.382], [-17.602, 11.442, 18.37], [-21.783, 14.21, 18.369], [-26.838, 12.055, 18.416], [-24.3, 13.164, 18.424], [-28.451, 15.869, 18.382], [-33.439, 13.661, 18.402], [-30.917, 14.768, 18.385], [-35.105, 17.456, 18.392], [-18.885, 10.925, 20.378], [-36.358, 16.95, 20.378], [-21.403, 9.83, 20.378], [-25.549, 12.568, 20.378], [-23.03, 13.663, 20.378], [-28.067, 11.473, 20.378], [-32.213, 14.211, 20.378], [-29.694, 15.306, 20.378], [-34.731, 13.116, 20.378], [-20.958, 12.294, 20.378], [-18.439, 13.39, 20.378], [-23.476, 11.199, 20.378], [-27.622, 13.937, 20.378], [-25.103, 15.033, 20.378], [-30.14, 12.842, 20.378], [-34.286, 15.58, 20.378], [-31.767, 16.676, 20.378], [-36.804, 14.485, 20.378], [-19.698, 12.842, 22.371], [-18.071, 9.008, 22.371], [-22.217, 11.746, 22.371], [-26.362, 14.485, 22.371], [-24.735, 10.651, 22.371], [-28.881, 13.39, 22.371], [-33.026, 16.128, 22.371], [-31.399, 12.294, 22.371], [-35.545, 15.033, 22.371], [-20.144, 10.377, 22.371], [-17.626, 11.473, 22.371], [-21.771, 14.211, 22.371], [-26.808, 12.02, 22.371], [-24.29, 13.116, 22.371], [-28.435, 15.854, 22.371], [-33.472, 13.663, 22.371], [-30.954, 14.759, 22.371], [-35.099, 17.497, 22.371]]}, "run_times": ["search of a film's placings with PET-MAD (144 atoms): 93 s on 16 vCPUs (AMD EPYC).", "r²SCAN+rVV10 relaxation of a slab, 5 runs (72 to 144 atoms): 52 to 344 s each on 16 vCPUs (AMD EPYC)."]}